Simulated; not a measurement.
{"formula": "Cs2AgBiCl6", "space_group": "Fm-3m", "property": "an insulator's optical gap, which is its quasiparticle gap less the exciton's binding", "method": {"name": "G₀W₀ with the Bethe–Salpeter equation, starting from the crystal as relaxed in r²SCAN+rVV10", "program": "dft", "as_run": ["Optical gap by G₀W₀ and the Bethe–Salpeter equation, in the DFT code, from r²SCAN's states on its structure from r²SCAN+rVV10. Spin–orbit coupling, phonons and the ions' screening are left out."], "by_quantity": ["optical gap: G₀W₀ and the Bethe–Salpeter equation, for the lowest exciton, which may be dark or indirect; estimated for the indirect exciton, with the direct one at 4.06 eV"], "in_general": "The lowest singlet exciton's binding energy is taken off G₀W₀'s gap from r²SCAN. Spin–orbit coupling, phonons and the ions' screening are left out. The result missed 45 measured optical gaps above 3 eV by 0.4 eV on average, against HSE06's 0.8. It averaged 0.3 eV too low above 5 eV. Those tests extrapolated the basis, where this calculation takes the DFT code's correction for it, and their errors needn't hold where compact d or f levels form a band edge. The DFT code calculates the quasiparticle levels and solves the equation. Our own scripts extrapolate both in k-points, apply the DFT code's correction for the incomplete basis, subtract the binding from the gap, and use the Wannier–Mott formula for an exciton that is too wide.", "caveats": ["No parameter was fitted to measurement, but r²SCAN is G₀W₀'s usual start here because it came nearest to measured gaps in tests, which may have included this crystal."]}, "notes": ["Optical gap by G₀W₀ and the Bethe–Salpeter equation, in the DFT code, from r²SCAN's states on its structure from r²SCAN+rVV10. Spin–orbit coupling, phonons and the ions' screening are left out."], "caution": "Some of these results are doubtful; see the notes after them.", "structure": {"cell": {"a": 10.719}, "sites": [["Cs", "8c", 0.25, 0.25, 0.25], ["Ag", "4a", 0, 0, 0], ["Bi", "4b", 0.5, 0.5, 0.5], ["Cl", "24e", 0.2486, 0, 0]], "relaxed_in": "r²SCAN+rVV10", "starting_structure": "a measured one from the Crystallography Open Database"}, "values": {"optical_gap_by_G₀W₀_and_the_Bethe–Salpeter_equation_in_eV": "3.04 (estimated for the indirect exciton, with the direct one at 4.06 eV)", "energy_of_the_lowest_direct_exciton_by_G₀W₀_and_the_Bethe–Salpeter_equation_in_eV": 4.06, "excess_of_the_least_direct_gap_over_the_band_gap_by_G₀W₀_before_the_exciton_in_eV": 1.02, "binding_energy_of_the_exciton_that_the_optical_gap_counts_in_eV": 0.63, "band_gap_by_G₀W₀_before_the_exciton_in_eV": 3.67, "is_found_to_have_a_dark_or_weak_lowest_exciton_with_no_bright_line_within_0.4_eV_(counted_as_no_if_its_brightness_isn't_calculated)": false}, "notes_on_the_results": {"notes": ["Band gap by G₀W₀: 3.67 eV, indirect, from X to L. The least direct gap is 4.69 eV, at a point near k = (0.78, 0.44, 0.22). Here k is in the reciprocal axes of the conventional cell.", "On r²SCAN's bands, all moved by one shift, the equation binds the lowest singlet exciton by 0.65 eV below the least direct gap, with an electronic permittivity of 3.58 in the random-phase approximation, after numerical corrections to the 0.59 and 0.60 eV that meshes of 64 and 125 k-points give. On G₀W₀'s own levels, by a run on a coarse mesh, that becomes 0.63 eV.", "The lowest singlet (2 states alike) is dark, with an oscillator strength under 0.0001 per nm³. It sets the optical gap all the same, since it can still absorb a little, by itself or with a phonon. The first bright line lies about 142 meV above it.", "Optical gap: 3.04 eV, with a numerical error of about 0.25 eV. That error's share from the basis isn't measured for this crystal, but is taken as 40% of G₀W₀'s correction for it, and at least 0.25 eV. The optical gap is an estimate of the indirect exciton's energy. Only the direct exciton is calculated, which lies at 4.06 eV, and the indirect one is taken to be bound as strongly. A compact exciton gains less from an indirect gap, so the real edge may lie somewhat higher. Light makes an indirect exciton only with a phonon, so absorption begins weakly.", "The compact d levels of Ag converge very slowly with the basis in GW, so where they form a band edge, the gap rests on the DFT code's correction for that basis, and may be off by a few tenths of an eV. Spin–orbit coupling narrows r²SCAN's gap by 0.44 eV, which isn't included."], "on_the_method": {"caveats": ["The optical gap is an estimate of the indirect exciton's energy.", "The compact d levels of Ag converge very slowly with the basis in GW, so where they form a band edge, the gap rests on the DFT code's correction for that basis, and may be off by a few tenths of an eV."], "uncertainty_of_the_calculation": {"optical gap": "0.25 eV"}}}, "run_times": {"this_calculation": ["G₀W₀@r²SCAN quasiparticle energies with their ground state, 2 runs (10 atoms, 746 bands, 100 eV screening cutoff): 53 s (2×2×2 k-mesh) and 62 s (16 k-points) on 4 vCPUs (AMD EPYC).", "G₀W₀@r²SCAN quasiparticle energies without the basis correction, with their ground state (10 atoms, 16 k-points, 746 bands, 100 eV screening cutoff): 23 s on 4 vCPUs (Intel Xeon).", "G₀W₀@r²SCAN quasiparticle energies with the basis correction, with their ground state (10 atoms, 16 k-points, 420 bands, 101 eV screening cutoff): 24 s on 4 vCPUs (Intel Xeon).", "r²SCAN+rVV10 single point with band energies (10 atoms, 3×3×3 k-mesh, bands at 1 k-point): 6 s on 4 vCPUs (AMD EPYC).", "r²SCAN single point, 2 runs (10 atoms): 3 s (3×3×3 k-mesh) and 4 s (5×5×5 k-mesh) on 4 vCPUs (AMD EPYC).", "r²SCAN single point with band energies, 6 runs (10 atoms): from 5 s (3×3×3 k-mesh, bands at 22 k-points) to 20 s (5×5×5 k-mesh, bands at 53 k-points) on 4 vCPUs, summing to 51 s.", "r²SCAN DFPT permittivity and Born charges with their ground state (10 atoms, 4×4×4 k-mesh, 4×4×4 k-mesh for the field's response in a reduced basis, 8×8×8 k-mesh for the sum of the electric susceptibility): 36 s on 16 vCPUs (AMD EPYC).", "BSE@r²SCAN singlet and triplet excitons with their ground state and RPA screening, 5 runs (10 atoms): from 9 s (16 k-points, 14 valence and 4 conduction bands, 247 empty bands in the screening, 50 eV screening cutoff) to 63 s (5×5×5 k-mesh, 14 valence and 4 conduction bands, 247 empty bands in the screening, 50 eV screening cutoff) on 16 vCPUs (Intel Xeon), summing to 2.4 min.", "BSE@G₀W₀@r²SCAN singlet exciton with its quasiparticle energies and ground state (10 atoms, 4×4×4 k-mesh, 14 valence and 4 conduction bands, 699 empty bands in the screening, 100 eV screening cutoff): 4.8 min on 16 vCPUs (AMD EPYC).", "r²SCAN+SOC single point with band energies (10 atoms, 3×3×3 k-mesh, with a search for the band edges over many further k-points): 39 s on 16 vCPUs (AMD EPYC).", "Together these used 2.5 vCPU-hours."]}}